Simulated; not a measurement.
{"formula": "TiNb3Ga4", "space_group": "Pmn2_1", "property": "orbital make-up of the electronic states", "method": {"name": "r²SCAN, with Löwdin's projections of the states", "program": "our DFT code", "known_error": "In our tests on 61 crystals, our DFT code and VASP agreed within 0.05 eV on a centre and 1 point on a share nine times in ten, but another choice of orbitals often changes a share by 10 to 60% of itself, and typically moves a centre by 0.1 eV, or by 0.3 for an early metal's d and 0.7 for a metal's p."}, "notes": ["Our DFT code projects the states on free atoms' orbitals, made orthogonal by Löwdin's method, and our own script averages over energy, so counts and shares are approximate.", "A shell's centre is the mean energy of the middle 80% of its filled states, over all its element's atoms, and its marks are the means around their 10% and 90% points. Its count includes its share of the bonds, so a formally empty shell has one too.", "Energies are from the Fermi level, and states are counted down to −17 eV. A shell may have gaps between its marks, so its centre is a mean and needn't be a level. Weight in a distant band can pull a mark far out, and the centre too.", "Densities of states are of both spins, and are converged to about 5%, except beside narrow peaks and in dips. Those at the Fermi level are averaged over about 0.1 eV, so beside a steep edge they take in its tail.", "The rest of the states lies in shells that aren't named, such as most elements' outer s, or in no orbital, as between the atoms. Most metals' empty p shells aren't projected on, so their neighbours' counts and shares take in part of that weight."], "values": {"filled_shells": {"Ti 3d": {"electrons_per_atom": 2.9, "centre_eV": -1.38, "lower_mark_eV": -4.5, "upper_mark_eV": -0.2}, "Nb 4d": {"electrons_per_atom": 4.3, "centre_eV": -2.27, "lower_mark_eV": -5.6, "upper_mark_eV": -0.5}, "Ga 4s": {"electrons_per_atom": 1.0, "centre_eV": -7.16, "lower_mark_eV": -9.5, "upper_mark_eV": -3.4}, "Ga 4p": {"electrons_per_atom": 2.2, "centre_eV": -3.39, "lower_mark_eV": -7.6, "upper_mark_eV": -1.1}}, "states_at_the_fermi_level_per_eV_per_atom": 0.4, "mean_states_per_eV_per_atom_in_ranges_from_the_fermi_level": {"−1.5 to 0 eV": 0.61, "−0.3 to 0 eV": 0.64, "0 to 0.3 eV": 0.35, "0 to 1.5 eV": 0.63}, "shares_at_the_fermi_level_percent": {"Nb 4d": 52, "Ti 3d": 27, "Ga 4p": 15, "Ga 4s": 2, "the rest": 4}, "states_at_the_fermi_level_per_eV_per_atom_of_its_element": {"Ti 3d": 0.86, "Nb 4d": 0.55, "Ga 4s": 0.016, "Ga 4p": 0.12}}, "structure": {"cell": {"a": 8.593, "b": 5.488, "c": 5.489}, "sites": [["Ti", "2a", 0, 0.0243, 0], ["Nb", "2a", 0, 0.478, 0.4531], ["Nb", "4b", 0.2499, 0.2517, 0.7251], ["Ga", "2a", 0, 0.5173, 0.9584], ["Ga", "2a", 0, 0.9829, 0.4934], ["Ga", "4b", 0.2341, 0.7533, 0.7253]], "relaxed_in": "r²SCAN", "starting_structure": "a calculated one from the Alexandria database"}, "ground_state": {"method": "r²SCAN", "program": "our DFT code", "energy_above_hull_meV_per_atom": 110, "magnetic_order": "none"}, "notes_on_the_results": {"notes": ["Within 1.5 eV of the Fermi level the density of states, per eV and atom and averaged over about 0.1 eV, is highest (0.93) at +1.00 eV. Within 1.5 eV of the Fermi level it is lowest (0.35) at +0.15 eV."]}, "run_times": {"this_property": ["Our DFT code, r²SCAN single point with density of states (16 atoms, 196 k-points, 1,152-point k-mesh for the density of states): 3.0 min on 16 vCPUs (Intel Xeon)."]}}